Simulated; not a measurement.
{"formula": "NaZn3F7", "space_group": "C2/c", "property": "spin–orbit splittings at the band edges", "method": {"name": "r²SCAN with spin–orbit coupling", "program": "dft", "known_error": "In our tests on 11 semiconductors with no atom heavier than tellurium, r²SCAN's split-off energies were typically 5% under the measured ones (in Carrier and Wei, arXiv:cond-mat/0403409), while its gaps are usually too narrow, and its spin splittings have had only one test against measurement (Sakano et al., arXiv:1205.3005)."}, "notes": ["The bands, and so the gap, were made self-consistent with spin–orbit coupling, with no atom moved.", "The crystal has an inversion, which with time reversal keeps every level twofold, so no band's spins are split.", "The remaining notes are on the crystal's structure and ground state.", "The gap of a halide in r²SCAN is typically 25 to 35% too narrow, by our tests."], "structure": {"cell": {"a": 12.355, "b": 7.171, "c": 7.135, "beta": 123.06}, "sites": [["Na", "4a", 0, 0, 0], ["Zn", "4b", 0, 0.5, 0], ["Zn", "4c", 0.25, 0.25, 0], ["Zn", "4d", 0.25, 0.25, 0.5], ["F", "4e", 0, 0.3929, 0.25], ["F", "8f", 0.1101, 0.2857, 0.044], ["F", "8f", 0.1642, 0.0194, 0.4054], ["F", "8f", 0.1548, 0.3076, 0.6663]], "relaxed_in": "r²SCAN", "starting_structure": "a calculated one from the Open Quantum Materials Database"}, "values": {"r²SCAN_gap_without_the_coupling_eV": 3.53, "r²SCAN_gap_with_the_coupling_eV": 3.52, "valence_top_at": "Γ", "conduction_bottom_at": "Γ", "valence_spin_splitting_meV": 0, "valence_spin_splitting_coefficient_α_eV_Å": 0, "conduction_spin_splitting_meV": 0, "conduction_spin_splitting_coefficient_α_eV_Å": 0}, "ground_state": {"method": "r²SCAN", "program": "dft", "energy_above_hull_meV_per_atom": 63, "magnetic_order": "none"}, "notes_on_the_results": {"notes": ["Without the coupling, neither edge is a threefold level that lies clear of the other bands, so no split-off energy is given."]}, "run_times": {"this_property": ["r²SCAN+SOC single point with band energies (22 atoms, 48 k-points, with a search for the band edges over many further k-points): 10 s on 16 vCPUs (AMD EPYC)."]}}